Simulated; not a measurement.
{"material": "amorphous B₇₀H₃₀ at 2.133 g/cm³", "nominal_atomic_percent": {"B": 70.0, "H": 30.0}, "how_its_cells_were_made": "Learned potentials (NEPs) cooled 6 melts of about 127 atoms (starting temperature 1900 to 2300 K) at 4.2 to 5.1 K/ps, at the stated density. Of several coolings of each, the amorphous one of lowest energy was annealed by the learned potential PET-MAD. The amorphous ones were 6 from NEP89. VASP, in r²SCAN+rVV10 without spin, then relaxed each glass's atoms at 0 K. Springs hindered gas molecules from forming while it was hot. The density is an input. So fast a quench leaves far more dangling bonds than a real film has, and the composition may really crystallise or unmix.", "caution": "Some of these results are doubtful; see the notes after them.", "remarks": ["Some of these results are doubtful; see the notes after them."], "cell": "Number 2 of 3. One cell's values scatter about the glass's.", "atoms_in_the_cell": {"B": 88, "H": 38}, "structure": {"method": "A learned potential's quench, last relaxed in r²SCAN+rVV10 by our DFT code.", "cubic_cell_side_angstrom": 9.167, "positions_angstrom": {"B": [[2.76, 5.66, 1.19], [1.49, 4.89, 0.26], [1.85, 2.02, 5.94], [1.94, 7.71, 2.96], [1.44, 5.05, 7.71], [2.53, 8.51, 4.52], [6.94, 4.21, 4.21], [3.84, 3.73, 8.48], [2.85, 4.0, 0.77], [2.65, 1.08, 4.49], [3.57, 1.56, 2.74], [1.26, 3.44, 3.4], [2.1, 3.44, 8.49], [2.27, 0.28, 8.11], [0.96, 6.22, 5.2], [8.77, 0.22, 7.23], [1.9, 1.89, 3.01], [3.61, 7.62, 3.31], [5.42, 4.23, 1.86], [0.94, 7.75, 4.36], [9.1, 7.88, 0.64], [2.39, 0.26, 0.55], [1.06, 2.03, 4.45], [4.52, 3.43, 4.61], [7.06, 7.23, 4.88], [3.97, 4.22, 5.96], [4.6, 5.22, 8.21], [5.97, 7.54, 1.75], [1.11, 1.09, 7.12], [6.34, 6.03, 3.86], [5.56, 3.97, 0.08], [4.3, 4.97, 0.83], [6.94, 8.87, 4.26], [1.61, 7.69, 5.91], [2.7, 6.14, 2.82], [6.87, 4.85, 2.62], [1.21, 1.03, 1.51], [3.73, 0.37, 1.49], [7.49, 2.7, 7.71], [7.21, 4.03, 8.72], [4.8, 2.34, 8.63], [4.28, 7.66, 4.88], [3.75, 9.15, 7.35], [5.5, 5.85, 2.4], [7.09, 4.34, 6.9], [2.18, 6.44, 8.74], [3.87, 6.57, 0.17], [6.48, 3.21, 2.8], [6.3, 5.29, 8.13], [6.27, 8.99, 2.74], [4.76, 8.03, 8.16], [8.96, 7.93, 8.14], [2.27, 6.35, 6.76], [5.27, 0.14, 4.08], [8.96, 0.17, 1.57], [1.3, 8.48, 1.55], [1.06, 6.27, 3.45], [1.9, 4.91, 4.13], [5.79, 8.29, 5.37], [3.27, 7.71, 6.19], [2.38, 4.91, 5.79], [1.48, 1.81, 8.81], [8.24, 0.14, 9.06], [6.47, 2.51, 9.06], [7.17, 7.54, 3.18], [4.47, 8.06, 0.81], [4.5, 3.04, 2.95], [4.68, 8.54, 2.41], [5.42, 5.33, 6.64], [1.05, 8.57, 7.17], [5.43, 0.11, 7.15], [5.87, 3.93, 5.59], [5.28, 2.28, 5.68], [5.55, 6.51, 5.38], [6.06, 1.71, 7.56], [9.11, 1.67, 0.65], [1.18, 3.57, 5.26], [3.56, 2.27, 5.79], [2.52, 3.49, 6.71], [2.82, 3.17, 2.46], [9.0, 1.6, 8.18], [3.75, 6.67, 7.62], [4.46, 1.56, 7.08], [6.84, 2.63, 6.19], [4.47, 1.68, 4.22], [1.45, 7.93, 8.91], [3.56, 4.92, 4.42], [4.5, 6.2, 3.89]], "H": [[8.43, 6.97, 7.71], [8.64, 2.64, 1.11], [6.02, 6.33, 1.35], [0.46, 4.83, 0.81], [6.33, 8.81, 6.39], [7.75, 0.5, 4.53], [0.27, 3.64, 2.77], [5.14, 8.78, 0.05], [6.76, 1.85, 0.78], [4.42, 1.55, 0.32], [8.01, 4.88, 6.43], [6.67, 7.69, 0.81], [0.32, 5.04, 7.4], [0.03, 1.45, 4.48], [6.79, 6.3, 8.51], [6.39, 0.44, 7.96], [7.62, 2.11, 5.48], [8.63, 6.86, 0.99], [7.85, 5.12, 2.03], [7.07, 0.12, 0.02], [8.14, 4.35, 0.18], [0.12, 3.8, 5.71], [0.18, 5.89, 2.78], [8.75, 2.73, 7.61], [0.98, 1.06, 2.76], [7.97, 7.01, 5.57], [7.19, 2.48, 2.23], [3.38, 9.01, 6.21], [5.79, 7.48, 7.89], [2.56, 2.88, 1.26], [0.01, 8.44, 4.32], [8.21, 7.32, 2.72], [6.79, 2.84, 3.94], [8.08, 4.18, 4.5], [6.58, 0.66, 1.98], [8.39, 0.32, 2.57], [9.16, 5.77, 5.66], [8.0, 0.23, 6.35]]}}, "density": {"method": "It's an input.", "g_per_cm3": 2.13}, "pressure": {"method": "The static pressure at that density, in r²SCAN+rVV10 by our DFT code.", "known_error": "It was within 1.5 GPa of VASP's in 19 films. It depends on the quench, and isn't a prediction of a deposited film's stress.", "caution": "Some of these results are doubtful; see the notes after them.", "gpa": 13.9, "notes_on_the_results": {"caution": ["At this density the quenched network is strongly compressed, so the values below aren't those of a film that is free of stress."]}}, "thermal_conductivity": {"method": "Calculated by the harmonic theory of Allen and Feldman, in r²SCAN+rVV10 without spin, by our plane-wave PAW DFT code. That relaxed the cell's atoms again at its volume, to 0.003 eV/Å, and found its force constants by perturbation theory, at 500 eV and the k-point (¼, ¼, ¼). They were interpolated to 4×4×4 wavevectors. The long-ranged forces of the Born charges are left out in this cell, and the levels there are smeared by 0.05 eV. A mode's diffusivity sums its couplings to the others by the heat flux, and we gave that sum's delta function a Gaussian's standard deviation of 2.1 meV, which is four spacings of the lower half of the modes. The modes have Bose–Einstein statistics, and the structure is frozen at every temperature. Anharmonicity, the long free paths of sound waves, any electrons' heat and a film's interfaces are left out.", "known_error": "It failed its check, and can read far too low. For 17 films of silicon nitride, silicon and carbon at room temperature, it gave a median 0.7 of the measured value, and 0.4 to 1.0 for eight in ten. It told them apart no better than one constant does. Hydrogenated silicon came out at a third of the measured value, and a bulk diamond-like carbon at under a tenth. Three carbon films read 0.8 to 1.5 at room temperature, and 0.4 to 0.9 at 100 K.", "cautions": ["Some of these results are doubtful; see the notes after them."], "at_300_k_w_per_m_k": 1.19, "along_x_y_and_z_at_300_k_w_per_m_k": [0.721, 1.37, 1.47], "by_temperature_w_per_m_k": {"100 K": 0.404, "150 K": 0.648, "200 K": 0.86, "250 K": 1.04, "300 K": 1.19, "400 K": 1.4, "500 K": 1.53, "600 K": 1.62}, "notes_on_the_results": {"cautions": ["In this cell, halving or doubling the Gaussian changes the value at 300 K by 17%.", "In this cell, halving or doubling the Gaussian changes the value at 100 K by 41%.", "Its response to a field was very uneven, or off by over 10% by the program's estimate, so it was run again without the field."]}}, "notes_on_the_results": {"caution": ["Some or all of this glass's cells have partly unmixed, into domains about as wide as a cell. So the values can depend on the cell's size, and needn't be a uniform glass's."], "remarks": ["At this density 3 of the 6 melts ended with a large hole, or with no network that runs through the cell in all three directions, and are left out."]}, "run_times": ["r²SCAN+rVV10 relaxation, perturbation theory with a field and Allen–Feldman sums in our DFT code (126 atoms): 468 s on 16 vCPUs (AMD EPYC).", "r²SCAN+rVV10 relaxation, perturbation theory and Allen–Feldman sums in our DFT code (126 atoms): 314 s on 16 vCPUs (AMD EPYC)."]}